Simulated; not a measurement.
{"property": "binding energies and charge levels of a defect pair", "host": "germanium", "formula": "Ge", "space_group": "Fd-3m", "defect": "an interstitial H next to an interstitial H", "symbol": "H_i–H_i", "method": "The defects' values and the gaps are calculated by DFT, and not measured. The main ones are the hybrid HSE06's, with r²SCAN's beside them where those were obtained. The program is the DFT code, a plane-wave PAW code, at 420 eV, with one mean-value k-point in each supercell. In every functional the cell is held at r²SCAN's lattice, and the host's sites and the distances between them are r²SCAN's. At each charge r²SCAN relaxed many starts in the small cell (sites, bonds made or broken, spins and random moves), and the best of those in the main cell. HSE06 then relaxed the best few at the charges that might be stable, with further starts where a carrier might settle on one atom. In the main cell the lowest states' energies add r²SCAN's change from that k-point to a 2×2×2 mesh. Charged cells have Kumagai and Oba's correction (Phys. Rev. B 89, 195205), by our own code, with the static permittivity. Band edges are the perfect crystal's in the same functional, a hybrid's from a coarse mesh plus r²SCAN's change to a fine one, and they aren't shifted to the measured gap. As a check of the size, r²SCAN's lowest structures were relaxed again in the large cell. There is no spin–orbit coupling, dispersion term or vibrational energy. Each run's spin is collinear and fixed. Open shells with no net spin were tried only on dangling bonds in a covalent crystal, or where some moments had turned over by themselves. Holes on separate anions were mostly tried only with parallel spins, so their net spin is undecided.", "known_error": "Against 60 measured levels of pairs, most of them in Si and none a deep one in an oxide, this method's HSE06 missed by 0.09 eV on average and by at most 0.42, so close levels or spins may be in the wrong order, and 14 of the 60 came out metastable or at or beyond a band's edge. Against 18 measured binding energies HSE06 missed by 0.21 eV on average and by at most 0.74, nearly always binding too strongly. Other functionals' values weren't checked against measurements. Levels in wide-gap oxides and nitrides are probably less sure, since they move with the share of exact exchange. The large cell moved about 95% of r²SCAN's levels and bindings by 0.09 eV or less, though it tends to move a layered host's further. Searching 61 defects again, with three times the random moves, found a lower state in HSE06 for 5 of them, by 0.2 to 0.5 eV, and at 7 of 183 stable charges.", "definitions": "The two parts are nearest neighbours of their kinds of site, and an interstitial lies beside its partner or on an atom beside it. A binding energy is the separate parts' energy less the pair's, so it's positive where they attract. At a fixed charge the parts share it in the cheapest way that their counted states allow, which may leave a hole (h⁺) or an electron (e⁻) to the crystal. At a given Fermi level each has its own stable charge, and electrons come and go at that level. A neutral defect is the lowest of its neutral state and its charged ones with their carriers given to the crystal, at the band's edge or self-trapped. Each charge has the lowest sites, shape and spin that were found for it, so a level may join states on unlike sites. Levels are thermodynamic. Stable charges, structures and unlabelled values are HSE06's. A level at or just beyond an edge is of a localised state, and may lie inside the real gap, above all where HSE06's is too narrow. Another functional's values are for the same charges, from its own valence band, and may lie outside its own gap. They're left out where no such state was obtained in it, or its lowest isn't counted. A state isn't counted if a carrier has over 30% of its weight spread on the far half of the atoms, so shallow, hydrogen-like levels are missing, and such a donor or acceptor shows as charged across the gap. Nor is one in which the host breaks down at an extreme charge, by joining its anions with more holes than the parts bring or by further atoms leaving their sites, though most that have a milder charge's shape do count, as do most pairs with v_O at +2. Such states weren't searched in full. A state's energy is its cell's less the perfect cell's, with its electrons exchanged at the valence band's top and no reservoir for its atoms. Its nearest atoms are in Å from its middle. An atom's moment is the spin in its share of the cell, which can be a neighbour's dangling bond's. A small v is a vacancy.", "notes_with_values_in_HSE06_unless_they_name_another_method": [], "band_gap_eV": {"HSE06": 0.75, "r2SCAN": 0.35}, "binding_energies": {"at_fixed_charge": [{"reaction": "H_i(-1) + H_i(+1) → H_i–H_i(0)", "binding_eV": {"HSE06": 2.15, "r2SCAN": 2.03, "r2SCAN_in_the_large_cell": 2.04}}], "by_fermi_level_in_HSE06": [{"fermi_level": "the valence band's top", "reaction": "H_i(+1) + H_i(+1) + 2 e⁻ → H_i–H_i(0)", "binding_eV": {"HSE06": 1.26}}, {"fermi_level": "mid-gap", "reaction": "H_i(+1) + H_i(+1) + 2 e⁻ → H_i–H_i(0)", "binding_eV": {"HSE06": 2.01}}, {"fermi_level": "the conduction band's bottom", "reaction": "H_i(-1) + H_i(-1) → H_i–H_i(0) + 2 e⁻", "binding_eV": {"HSE06": 1.55}}], "between_neutral_defects_in_HSE06": {"binding_eV": {"HSE06": 2.59}, "with_their_carriers_in_the_crystal": []}}, "stable_charges_in_HSE06": [0], "charge_transition_levels": [], "parts_alone": {"H_i": {"stable_charges_in_HSE06": [1, -1], "charge_transition_levels": [{"transition": "(+1/-1)", "above_valence_band_eV": {"HSE06": 0.45, "r2SCAN": 0.28, "r2SCAN_in_the_large_cell": 0.29}, "below_conduction_band_in_HSE06_eV": 0.3}], "levels_of_metastable_charges_between": [{"transition": "(+1/0)", "above_valence_band_eV": {"HSE06": 0.67}, "below_conduction_band_in_HSE06_eV": 0.08}, {"transition": "(0/-1)", "above_valence_band_eV": {"HSE06": 0.23}, "below_conduction_band_in_HSE06_eV": 0.52}]}}, "states": [{"method": "HSE06, with r²SCAN's change to the finer mesh in its energy", "charge": 0, "stable_for_fermi_levels_eV": [0.0, 0.75], "net_spin_μB": 0, "structure": "One H lies between the sites, with 1 H at 0.76 Å and 3 Ge at 2.26 to 2.49 Å. One H lies between the sites, with 1 H at 0.76 Å and 4 Ge at 2.31 to 2.67 Å. Those two atoms are 0.76 Å apart.", "energy_eV": {"HSE06": -30.694}, "of_which_Kumagai_Oba_correction_eV": 0, "nearest_atoms": ["H 0.05 -0.37 -0.05", "H -0.05 0.37 0.05", "Ge 1.46 -1.44 -1.46", "Ge -1.44 1.44 -1.46", "Ge 1.45 1.44 1.44", "Ge -1.44 -1.44 1.44", "Ge 0.01 2.85 -0.01", "Ge 0.00 -2.86 -0.01", "Ge -2.85 0.00 -0.01", "Ge 0.00 0.00 2.85", "Ge 2.86 0.00 -0.01", "Ge 0.01 0.00 -2.86"], "next_state_found": {"method": "HSE06", "higher_by_eV": {"HSE06": 0.55}, "net_spin_μB": 0, "structure": "One H lies between the sites, with 1 Ge at 1.54 Å. One H lies between the sites, with 1 Ge at 1.58 Å. Those two atoms are 3.65 Å apart. Of the host's other atoms, these have drawn apart: Ge–Ge from 2.46 to 3.61 Å."}}], "search": {"charges_tried": [-2, -1, 0, 1, 2, 3, 4], "r2SCAN_relaxations_in_the_small_cell": 414, "r2SCAN_relaxations_in_the_main_cell": 26, "HSE06_relaxations": 2}, "host_crystal": {"lattice": "relaxed in r²SCAN", "primitive_cell_Å": ["0.0000 2.8377 -2.8377", "-2.8373 -2.8377 0.0000", "0.0000 2.8377 2.8377"], "atoms_Å": ["Ge -2.1280 0.7094 -2.1283", "Ge -0.7093 2.1283 2.1283"], "static_permittivity_in_r2SCAN_xx_yy_zz": [17.6, 17.6, 17.6], "supercells": {"small": {"atoms": 64, "nearest_image_Å": 11.3}, "main": {"atoms": 216, "nearest_image_Å": 17.0, "matrix": [[3, 6, 3], [3, 0, 3], [3, 0, -3]], "k_point": [0.23, -0.23, -0.25]}, "large": {"atoms": 440, "nearest_image_Å": 23.7}}}, "run_times": ["search of many r²SCAN relaxations, four at a time, in the small cell, 9 runs (65 to 66 atoms): 712 to 2,549 s each on 16 vCPUs (AMD EPYC).", "r²SCAN relaxation, in the main cell: 79 s on 32 vCPUs (AMD EPYC).", "r²SCAN relaxation, in the main cell, 26 runs: 6 to 26 s each on one H100.", "HSE06 band edges, in the primitive cell (2 atoms): 10 s on 32 vCPUs (AMD EPYC).", "r²SCAN band edges, in the primitive cell, 2 runs (2 atoms): 6 to 20 s each on 32 vCPUs (AMD EPYC).", "HSE06 relaxation, in the main cell, 3 runs: 16 to 19 s each on one H100.", "r²SCAN single point, in the main cell on 2×2×2 k-points: 239 s on 32 vCPUs (AMD EPYC).", "r²SCAN single point, in the main cell on 2×2×2 k-points, 11 runs: 10 to 20 s each on one H100.", "r²SCAN single point, in the main cell: 5 s on one H100.", "r²SCAN relaxation, in the large cell, 2 runs: 14 to 21 s each on one H100."]}